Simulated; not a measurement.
{"formula": "NdPt3B", "space_group": "P4mm", "property": "Seebeck coefficient against doping and temperature", "of": {"carriers": "holes"}, "method": {"name": "Boltzmann equation at a constant relaxation time, on HSE06's bands without spin–orbit coupling, as our own script fitted them to its levels and r²SCAN's", "program": "Our DFT code and BoltzTraP2 26.3.1", "known_error": "In our tests on five undoped semimetals at 300 K, it had the wrong sign in two, and missed the measured coefficients by 8 to 79 μV/K, while it gave another, Fe₂VAl, a false gap of about 1 eV. In later tests with our DFT code on ScAs and WSi₂, whose bands overlap by over 1 eV, it had the right signs, and missed their small coefficients by up to 7 μV/K. Our only test on a doped crystal whose bands overlap by over 0.1 eV in r²SCAN was Cu₃SbSe₄, which is really a semiconductor, and there it missed measured coefficients by up to 370 μV/K. Those tests were with spin–orbit coupling."}, "notes": ["Each mass is that of one parabolic band with as many holes and the same conductivity or Seebeck coefficient. Those are of the holes alone, and count the undoped crystal's own among them.", "The values without an axis are for grains of all orientations side by side.", "While one sign of carrier conducts, the coefficient depends on how the relaxation time changes with energy, and not on its length. The second set of values has scattering in proportion to the density of states, which in doped crystals missed measurements by more, nearly always falling short, and sometimes had the wrong sign. Among undoped semimetals it had the measured sign in CoSi, NbP, NbAs, TaAs and ScAs, but on r²SCAN's bands not in Fe₂VAl.", "Doping only moves the Fermi level in the static crystal's bands, which is crude at 10²¹ per cm³. Phonon drag and polarons are left out, and whether the crystal can be so doped or so heated isn't calculated.", "The remaining notes are on the crystal's structure and ground state.", "Nd is calculated as trivalent, with its 4f electrons held in the core, so their moment and levels are left out. Its PAW file is pslibrary's, regenerated with an added f projector that was set by agreement with VASP.", "The ground state's values with spin–orbit coupling are our DFT code's without it, plus the changes that VASP finds in r²SCAN, since our DFT code can't add it with our PAW files that hold 4f electrons in the core."], "caution": "Some of these results are doubtful; see the notes after them.", "values": {"net_doping_per_cm3": [1e+18, 1e+19, 1e+20, 1e+21], "seebeck_coefficient_microvolt_per_K": {"300 K": [0, 0, 0, 3], "600 K": [1, 1, 1, 5], "900 K": [1, 1, 2, 7]}, "seebeck_coefficient_with_scattering_by_density_of_states_microvolt_per_K": {"300 K": [3, 2, 1, 0], "600 K": [4, 4, 2, -2], "900 K": [7, 7, 5, -2]}, "seebeck_coefficient_by_axis_microvolt_per_K": {"a": {"300 K": [1, 1, 1, 4], "600 K": [3, 3, 3, 7], "900 K": [5, 5, 6, 10]}, "c": {"300 K": [-1, -1, -1, 0], "600 K": [-3, -3, -3, 0], "900 K": [-5, -5, -5, 1]}}, "conductivity_over_relaxation_time_1e18_per_ohm_m_s": {"300 K": [350, 350, 340, 350], "600 K": [350, 350, 350, 360], "900 K": [350, 350, 350, 360]}, "conductivity_over_relaxation_time_by_axis_1e18_per_ohm_m_s": {"a": {"300 K": [330, 330, 330, 350], "600 K": [330, 330, 330, 350], "900 K": [330, 330, 340, 350]}, "c": {"300 K": [380, 380, 380, 370], "600 K": [380, 380, 380, 370], "900 K": [380, 380, 380, 380]}}, "undoped_seebeck_coefficient_microvolt_per_K": {"300 K": 0, "600 K": 1, "900 K": 1}, "undoped_seebeck_coefficient_with_scattering_by_density_of_states_microvolt_per_K": {"300 K": 3, "600 K": 4, "900 K": 7}, "undoped_seebeck_coefficient_by_axis_microvolt_per_K": {"a": {"300 K": 1, "600 K": 3, "900 K": 5}, "c": {"300 K": -1, "600 K": -3, "900 K": -5}}, "undoped_conductivity_over_relaxation_time_1e18_per_ohm_m_s": {"300 K": 350, "600 K": 350, "900 K": 350}, "undoped_conductivity_over_relaxation_time_by_axis_1e18_per_ohm_m_s": {"a": {"300 K": 330, "600 K": 330, "900 K": 330}, "c": {"300 K": 380, "600 K": 380, "900 K": 380}}, "undoped_carriers_of_each_sign_per_cm3": {"300 K": 2e+21, "600 K": 2.1e+21, "900 K": 2.1e+21}, "fermi_level_below_the_valence_band_top_eV": {"300 K": [1.32, 1.32, 1.34, 1.47], "600 K": [1.32, 1.32, 1.34, 1.46], "900 K": [1.32, 1.32, 1.34, 1.46]}, "conductivity_mass_in_electron_masses": {"300 K": [0.37, 0.37, 0.37, 0.37], "600 K": [0.37, 0.37, 0.37, 0.37], "900 K": [0.37, 0.37, 0.37, 0.37]}, "seebeck_mass_in_electron_masses": {"300 K": [0.52, 0.52, 0.53, 0.73], "600 K": [0.55, 0.56, 0.57, 0.7], "900 K": [0.58, 0.58, 0.59, 0.71]}, "highest_power_factor_over_relaxation_time_1e10_W_per_m_K2_s": {"300 K": 0.29, "600 K": 0.77, "900 K": 1.6}, "doping_at_that_power_factor_per_cm3": {"300 K": 1e+21, "600 K": 1e+21, "900 K": 1e+21}, "seebeck_coefficient_at_that_power_factor_microvolt_per_K": {"300 K": 3, "600 K": 5, "900 K": 7}, "overlap_of_these_bands_eV": 2.59}, "structure": {"cell": {"a": 4.02, "c": 5.079}, "sites": [["Nd", "1a", 0, 0, 0], ["Pt", "1b", 0.5, 0.5, 0.1162], ["Pt", "2c", 0.5, 0, 0.5168], ["B", "1b", 0.5, 0.5, 0.704]], "relaxed_in": "r²SCAN", "starting_structure": "a measured one from the Crystallography Open Database"}, "ground_state": {"method": "r²SCAN", "program": "our DFT code", "energy_above_hull_meV_per_atom": 0, "magnetic_order_without_4f_moments": "none"}, "notes_on_the_results": {"notes": ["The bands are r²SCAN's, corrected by a fit to HSE06's own levels at 66 k-points. Near the edges the fit misses a point that is left out of it by about 2 meV, on average.", "The bands have an overlap of 2.59 eV, against an overlap of 2.20 eV in r²SCAN. A narrow gap or an overlap can change much with the method, and these results with it. The 4f electrons of Nd are held in the core. That leaves out their moments, which would scatter the carriers, and their levels, which may lie in the gap and trap them.", "Within 0.3 eV of their top, the valence bands have maxima at Z (one valley). Valleys with a barrier of under 15 meV between them count as one.", "These bands leave out spin–orbit coupling, which our DFT code can't give with the PAW files that we made to hold 4f in the core. It would change the coefficient wherever it splits or moves a band's edge. In VASP's r²SCAN, the bands have an overlap of 2.08 eV with it, and an overlap of 2.20 eV without.", "BoltzTraP2 interpolated the bands from 822 k-points that symmetry leaves distinct, and misses further points in and around the overlap by about 6 meV.", "If the real crystal has a gap, even HSE06 may leave it too narrow or closed, since the structure was relaxed without one, which can move the bonds that set it.", "The undoped crystal's own electrons and holes change the coefficient by 10 μV/K or more up to 10²⁰ per cm³ at 300 K, up to 10²¹ at 600 K and up to 10²¹ at 900 K, and the second set's often at heavier doping and lower temperature too. Those values hang on the overlap, and on giving electrons and holes the same relaxation time.", "The undoped values hang on the overlap, and the coefficient above all on the assumption that electrons and holes have the same relaxation time.", "The highest power factor is sought among the dopings of 10¹⁷ to 10²¹ per cm³ that give the coefficient the carriers' own sign, and leave the Fermi level within 0.5 eV of the overlap. At 300, 600 and 900 K it is still rising at one of those limits. At 300, 600 and 900 K its coefficient is under 100 μV/K in size, so the carriers' own conduction of heat would leave a poor thermoelectric."]}, "run_times": {"this_property": ["Our DFT code, r²SCAN single point with band energies, 8 runs (5 atoms, 600 k-points): from 10 s (bands at 7 k-points) to 32 s (bands at 251 k-points) on 4 vCPUs (Intel Xeon), summing to 2.7 min.", "Gaussian-process model of a hybrid's correction to the bands, 3 runs: 1 to 2 s each on 4 vCPUs (AMD EPYC), summing to 5 s.", "Our DFT code, HSE06 single point with band energies, 2 runs (5 atoms, 100 k-points, light settings): 73 s (bands at 20 k-points) and 88 s (bands at 28 k-points) on 16 vCPUs (AMD EPYC).", "BoltzTraP2, band interpolation and Boltzmann transport (5 atoms, 11 bands, 822 irreducible k-points): 59 s on 4 vCPUs (AMD EPYC).", "BoltzTraP2, band interpolation and search for valleys (5 atoms, 11 bands, 822 irreducible k-points): 44 s on 4 vCPUs (AMD EPYC).", "Together these used 61 vCPU-minutes."]}}